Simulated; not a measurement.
{"formula": "KPbGaF6", "space_group": "P312", "property": "effective masses", "method": {"name": "r²SCAN without spin–orbit coupling or phonons, as the bare bands' conductivity masses, averaged over each edge's carriers at 300 K", "program": "The DFT code and BoltzTraP2 26.3.1"}, "notes": ["A carrier's mass is the harmonic mean over directions.", "The distance to the next band is the least at one k-point, among the states within 0.1 eV of the edge.", "Spin–orbit coupling on its heavy atoms can change the masses markedly.", "Coordinates of k are in the reciprocal axes of the conventional cell.", "The remaining notes are on the crystal's structure and ground state.", "Without spin–orbit coupling, the gap in r²SCAN of a halide of Tl or Pb is typically about 10% too narrow.", "With spin–orbit coupling a gap in r²SCAN is usually too narrow, so it needn't be nearer the real one than the gap without."], "caution": "Some of these results are doubtful; see the notes after them.", "values": {"electron_mass_mₑ": 1.2, "electron_masses_by_direction_mₑ": {"in the ab plane": 1.6, "along c": 0.77}, "electron_density_of_states_mass_mₑ": 1.2, "effective_density_of_conduction_states_at_300_K_per_cm3": 3.4e+19, "conduction_bottom_at": "A", "distance_to_the_next_conduction_band_eV": 2.38, "hole_mass_mₑ": 7.3, "hole_masses_by_direction_mₑ": {"in the ab plane": 5.3, "along c": 33}, "hole_density_of_states_mass_mₑ": 11, "effective_density_of_valence_states_at_300_K_per_cm3": 9.7e+20, "valence_top_at": "near k = (0.32, 0.32, 0.29)", "distance_to_the_next_valence_band_eV": 1.42}, "structure": {"cell": {"a": 5.933, "c": 5.23}, "sites": [["K", "1a", 0, 0, 0], ["Pb", "1d", "1/3", "2/3", 0.5], ["Ga", "1f", "2/3", "1/3", 0.5], ["F", "6l", 0.403, 0.0665, 0.7055]], "relaxed_in": "r²SCAN", "starting_structure": "a calculated one from the Alexandria database"}, "ground_state": {"method": "r²SCAN", "program": "dft", "energy_above_hull_meV_per_atom": 65, "magnetic_order": "none"}, "notes_on_the_results": {"on_the_method": {"known_error": "We have no test on bands as narrow as its holes', whose masses depend strongly on the functional, and whose real carriers often hop as small polarons."}}, "run_times": {"this_property": ["r²SCAN single point with band energies, 3 runs (9 atoms, 80 k-points): from 7 s (bands at 1 k-point) to 15 s (bands at 57 k-points) on 4 vCPUs (Intel Xeon), summing to 37 s.", "r²SCAN single point with band energies, 3 runs (9 atoms, 80 k-points): from 9 s (bands at 256 k-points) to 13 s (bands at 320 k-points) on 16 vCPUs (Intel Xeon), summing to 34 s.", "BoltzTraP2, band interpolation and Boltzmann transport (9 atoms, 2 bands, 325 irreducible k-points): 4 s on 4 vCPUs (Intel Xeon).", "Together these used 12 vCPU-minutes."]}}